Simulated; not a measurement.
{"formula": "BaMg2Ir", "space_group": "Cmcm", "property": "Bader charges", "method": {"name": "r²SCAN, with Bader's analysis of the density", "program": "our DFT code", "known_error": "In our tests on over 100 crystals, our DFT code's and VASP's mean charges of an element differed by 0.01 e in the median, and by about 0.3 e at most, in perchlorates, where our DFT code's match a calculation with all the electrons."}, "notes": ["A Bader charge is not an oxidation state: in a salt it's usually smaller, and in an alloy it also counts how the atoms share the space.", "Our own script averages the atoms' charges, and gives any maximum of the density on a bond between two like atoms of a non-metal or metalloid to those atoms.", "Electrons between the atoms, as in an electride, count as an atom's unless the density has a maximum there.", "The values leave out spin–orbit coupling."], "values": {"mean_charges_e": {"Ba": 1.07, "Mg": 1.18, "Ir": -3.44}, "mean_basin_volumes_Å3": {"Ba": 30.6, "Mg": 12.4, "Ir": 48.8}}, "structure": {"cell": {"a": 4.414, "b": 11.643, "c": 8.114}, "sites": [["Ba", "4c", 0, 0.0471, 0.25], ["Mg", "8f", 0, 0.3186, 0.0656], ["Ir", "4c", 0, 0.7715, 0.25]], "relaxed_in": "r²SCAN", "starting_structure": "a calculated one, made by putting other elements into a structure from the Materials Project or the Crystallography Open Database and relaxing it with the learned potential PET-OMat"}, "ground_state": {"method": "r²SCAN", "program": "our DFT code", "energy_above_hull_meV_per_atom": 18, "magnetic_order": "none"}, "run_times": {"this_property": ["Our DFT code, r²SCAN single point with Bader charges (8 atoms, 480 k-points): 29 s on 4 vCPUs (AMD EPYC)."]}}